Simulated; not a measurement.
{"formula": "Nb2VO6", "space_group": "P4_2/mnm", "property": "surface energy and band edges", "of": {"face": "(0 0 1)", "termination": "half a plane of VO2, with NbO2 at 1.55 Å beneath it as cut"}, "method": {"name": "r²SCAN on a slab, with HSE06 for the band edges that are marked so", "program": "dft", "known_error": "Magnets with a gap are untested, and on ten faces of other crystals ionisation energies were on average 0.8 eV too low in r²SCAN and 0.4 eV off in HSE06, and up to 1.7 and 1.1 too low."}, "notes": ["The slab was started in the crystal's magnetic order, and no other was tried at the face.", "The moments are sizes, for each element's outermost atoms, however deep those lie. Each is within a sphere whose radius is about 0.4 of its atom's shortest bond, so a change in that bond at the face changes the value by that alone.", "The cut leaves half of one plane on each side, and a face that ends in a whole plane can have very different values.", "The slab's atoms weren't shaken in DFT, so any distortion that orders the orbitals at the face may have been missed. In our tests with a U on six faces whose ions have a choice of orbitals, shaking lowered two surface energies, by 12 and 23%.", "The slab is bare and stoichiometric. A learned potential (PET-OMat) chose its cut and starting positions, from which r²SCAN relaxed it, with its middle held. A reconstruction may have been missed.", "The remaining notes are on the crystal's structure and ground state.", "r²SCAN can choose the wrong magnetic order, or give one to a crystal that really has none."], "caution": "Some of these results are doubtful; see the notes after them.", "values": {"surface_energy_J_per_m2": 1.45, "ionisation_energy_eV": 3.44, "electron_affinity_eV": 3.3, "ionisation_energy_hse06_eV": 3.91, "electron_affinity_hse06_eV": 3.16, "gap_at_face_eV": 0.13, "tensile_surface_stress_averaged_over_directions_N_per_m": 0.7, "outer_atoms_move_out_from_slab_middle_A": {"V": -0.18, "O": -0.09}, "moment_within_spheres_of_topmost_atoms_μB": {"V": 1.95}, "their_moment_within_spheres_in_the_crystal_μB": {"V": 1.89}}, "structure": {"cell": {"a": 4.769, "c": 9.05}, "sites": [["Nb", "4e", 0, 0, 0.3299], ["V", "2a", 0, 0, 0], ["O", "4f", 0.3086, 0.3086, 0], ["O", "8j", 0.2977, 0.2977, 0.3287]], "relaxed_in": "r²SCAN", "starting_structure": "a guess, made by putting other elements into another crystal's structure, and relaxing or resizing it with learned potentials", "slab": {"atoms": 108, "thickness_A": 27.1, "surface_cell": {"a": 4.77, "b": 9.54, "gamma": 90.0}}}, "ground_state": {"method": "r²SCAN", "program": "dft", "energy_above_hull_meV_per_atom": 0, "magnetic_order": "antiferromagnetic"}, "notes_on_the_results": {"notes": ["The cut breaks 8.8 Nb–O (2.01 Å) and 8.8 V–O (2.06 to 2.07 Å) bonds per nm², for the two new faces together.", "In r²SCAN+U (U = 1 eV on V) the crystal has a gap of 0.32 eV. Here it's relaxed and cut without the U, which our slabs keep only for closed shells, or for magnets with a clear gap. The slab's d or f electrons may still have settled in other orbitals than the crystal's, which isn't checked directly.", "The remaining notes are on the crystal's structure and ground state.", "Without a U, the gap in r²SCAN of a compound with moments on an open d shell can be several times too narrow."]}, "run_times": {"this_property": ["The learned potential PET-OMat, first guess at the structure, which DFT may not use (36 atoms): 11 s on 4 vCPUs (AMD EPYC).", "The learned potential PET-OMat, screening and relaxations of candidate slabs, 4 runs: from 2.4 min (at most 96 atoms, 1 face) to 18 min (at most 200 atoms, 9 faces) on 16 vCPUs (AMD EPYC), summing to 27 min.", "r²SCAN relaxation in a fixed cell, 7 runs (spin-polarised, cell with vacuum): from 1.8 min (72 atoms, 15 k-points, 7 steps) to 7.7 min (144 atoms, 12 k-points, 6 steps) on 16 vCPUs (AMD EPYC), summing to 29 min.", "r²SCAN relaxation in a fixed cell (216 atoms, 12 k-points, spin-polarised, cell with vacuum, 9 steps): 12 min on 32 vCPUs (AMD EPYC).", "r²SCAN single point, 11 runs (spin-polarised): from 27 s (36 atoms, 72 k-points) to 9.8 min (144 atoms, 30 k-points, cell with vacuum) on 16 vCPUs (AMD EPYC), summing to 39 min.", "r²SCAN single point (216 atoms, 30 k-points, spin-polarised, cell with vacuum): 14 min on 32 vCPUs (Intel Xeon).", "r²SCAN single point with band energies (216 atoms, 30 k-points, bands at 12 k-points, spin-polarised, cell with vacuum): 20 min on 32 vCPUs (Intel Xeon).", "r²SCAN single point with band energies, 3 runs (spin-polarised): from 18 s (36 atoms, 45 k-points, bands at 1 k-point) to 5.8 min (108 atoms, 18 k-points, bands at 22 k-points, cell with vacuum) on 16 vCPUs (AMD EPYC), summing to 6.5 min.", "HSE06 single point with band energies, 2 runs (36 atoms, 45 k-points, spin-polarised): 1.8 min (bands at 6 k-points) and 1.9 min (bands at 7 k-points) on 32 vCPUs (AMD EPYC).", "PBEsol+U single point (36 atoms, 12 k-points, spin-polarised): 27 s on 4 vCPUs (AMD EPYC).", "HSE06 single point, 3 runs (spin-polarised): from 2.5 min (36 atoms, 45 k-points) to 16 min (72 atoms, 15 k-points, cell with vacuum) on 16 vCPUs (AMD EPYC), summing to 28 min.", "HSE06 single point (144 atoms, 6 k-points, spin-polarised, cell with vacuum): 23 min on 32 vCPUs (Intel Xeon).", "Together these used 74 vCPU-hours.", "These runs were for 3 cuts of its faces together."]}}